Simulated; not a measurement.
{"material": "amorphous B₄₄Si₃₄Na₂₂ oxide", "nominal_atomic_percent": {"B": 17.96, "Na": 8.98, "O": 59.18, "Si": 13.88}, "how_its_cells_were_made": "The learned potential PET-MAD-S 1.6 cooled 6 melts of about 100 atoms (starting temperature 3900 to 4400 K) at 110 to 120 K/ps, with its pressure corrected to DFT's, to 45% of their starting temperature, and then to 300 K in a few ps. VASP, in r²SCAN+rVV10 without spin, then relaxed each glass's atoms and volume at 0 K. Springs kept the hot anions from pairing. So fast a quench leaves more disorder than a real glass has, and the composition may really crystallise or unmix.", "caution": "Some of these results are doubtful; see the notes after them.", "cell": "Number 3 of 6. One cell's values scatter about the glass's.", "atoms_in_the_cell": {"B": 19, "Na": 9, "O": 61, "Si": 14}, "structure": {"method": "A learned potential's quench, last relaxed in r²SCAN+rVV10 by our DFT code.", "cubic_cell_side_angstrom": 11.367, "positions_angstrom": {"B": [[2.37, 1.86, 4.32], [5.56, 1.05, 9.36], [1.34, 9.31, 1.27], [6.95, 0.27, 7.34], [4.48, 3.13, 8.68], [0.92, 3.21, 1.04], [9.49, 7.2, 10.84], [10.29, 10.88, 6.25], [8.98, 0.49, 3.57], [10.4, 1.66, 0.25], [6.9, 3.97, 8.53], [2.35, 4.45, 8.36], [4.98, 6.59, 6.88], [3.41, 9.29, 5.53], [8.24, 5.57, 9.84], [0.28, 5.47, 7.14], [5.23, 5.92, 3.47], [0.57, 7.67, 6.06], [9.11, 3.71, 4.32]], "Na": [[2.95, 4.8, 5.13], [8.27, 6.23, 6.98], [2.17, 7.47, 3.7], [5.4, 9.18, 8.05], [4.58, 10.93, 3.27], [0.03, 2.84, 6.25], [8.16, 5.52, 1.83], [2.79, 7.6, 8.33], [1.13, 10.68, 4.35]], "O": [[0.54, 8.56, 5.21], [3.2, 9.39, 4.29], [0.69, 10.47, 1.61], [0.86, 8.15, 1.86], [7.34, 2.91, 9.47], [0.08, 2.13, 0.96], [8.26, 11.26, 4.52], [1.61, 6.18, 0.4], [0.97, 5.67, 4.23], [8.06, 8.33, 5.05], [6.97, 10.39, 6.81], [9.12, 2.83, 5.38], [7.33, 9.76, 0.26], [4.33, 7.55, 0.81], [7.95, 1.17, 7.06], [7.69, 3.86, 7.3], [10.81, 7.4, 11.11], [3.19, 3.4, 8.26], [1.93, 2.81, 5.01], [6.3, 9.76, 4.46], [2.76, 0.85, 3.67], [9.05, 6.69, 9.66], [4.64, 2.03, 9.51], [5.9, 5.71, 2.1], [2.36, 9.3, 0.42], [9.72, 2.39, 10.69], [10.43, 5.14, 6.87], [7.32, 8.27, 2.49], [4.07, 8.75, 9.8], [9.38, 9.99, 6.34], [2.43, 5.31, 9.47], [1.32, 4.59, 7.47], [3.8, 6.15, 6.76], [3.82, 6.09, 2.97], [10.25, 0.07, 3.21], [6.08, 0.35, 10.41], [7.9, 4.24, 3.87], [5.87, 0.6, 8.1], [4.74, 10.09, 0.71], [5.31, 4.75, 4.32], [5.48, 3.9, 8.26], [9.98, 0.38, 0.52], [1.64, 3.57, 11.29], [8.54, 7.43, 0.44], [6.49, 2.57, 5.37], [8.46, 1.54, 2.84], [6.02, 2.67, 2.84], [10.25, 4.03, 3.69], [3.52, 9.19, 6.78], [6.1, 7.15, 7.08], [6.4, 0.4, 1.66], [9.55, 9.48, 1.66], [8.58, 4.73, 10.91], [7.24, 5.32, 9.01], [10.83, 5.9, 1.98], [1.05, 3.88, 2.21], [5.73, 7.07, 4.16], [3.88, 4.99, 0.38], [11.2, 0.35, 6.13], [0.75, 6.88, 7.06], [7.52, 2.67, 0.73]], "Si": [[7.8, 2.6, 6.34], [6.12, 10.83, 0.36], [8.27, 3.12, 10.74], [6.38, 3.59, 4.12], [2.42, 4.98, 11.06], [0.16, 4.89, 3.15], [3.89, 8.87, 11.33], [10.48, 10.79, 1.73], [0.31, 6.88, 1.01], [6.76, 8.27, 4.03], [7.82, 9.95, 5.44], [4.45, 6.09, 1.45], [8.16, 8.79, 1.24], [7.1, 1.81, 2.0]]}}, "density": {"method": "The volume that VASP's r²SCAN+rVV10 gave after the learned potential's quench.", "known_error": "It was 4% from the measured density (root mean square) in 45 oxide glasses and dense films.", "g_per_cm3": 2.01}, "thermal_conductivity": {"method": "Calculated by the harmonic theory of Allen and Feldman, in r²SCAN+rVV10 without spin, by our plane-wave PAW DFT code. That relaxed the cell's atoms again at its volume, to 0.003 eV/Å, and found its force constants by perturbation theory, at 500 eV and Γ. They were interpolated to 4×4×4 wavevectors, with the long-ranged forces of the Born charges. A mode's diffusivity sums its couplings to the others by the heat flux, and we gave that sum's delta function a Gaussian's standard deviation of 1.5 meV, which is four spacings of the lower half of the modes. The modes have Bose–Einstein statistics, and the structure is frozen at every temperature. Anharmonicity, the long free paths of sound waves, any electrons' heat and a film's interfaces are left out.", "known_error": "It usually reads low, and it failed its check on films. For about 55 bulk oxide glasses at room temperature, it gave a median 0.8 of the measured value, and 0.65 to 1.1 for eight in ten. About a quarter of those were measured as diffusivities, which we multiplied by our own heat capacities. For 19 oxide and nitride films the median was 0.8 too, but that range was 0.5 to 1.6, and it predicted the changes between one laboratory's films no better than assuming none. In–Zn and In–Ga–Zn oxides read 0.45 to 0.75, and no oxide of Hf or Zr could be checked. Other temperatures are nearly unchecked, and the cold values can be much lower still, as Si₃N₄'s was at 100 K.", "at_300_k_w_per_m_k": 0.563, "along_x_y_and_z_at_300_k_w_per_m_k": [0.559, 0.626, 0.504], "by_temperature_w_per_m_k": {"100 K": 0.31, "150 K": 0.405, "200 K": 0.473, "250 K": 0.523, "300 K": 0.563, "400 K": 0.621, "500 K": 0.659, "600 K": 0.686}}, "dielectric_response": {"method": "Perturbation theory in r²SCAN+rVV10 by our DFT code, on a shifted 2×2×2 mesh, with the ions' part from the harmonic modes at Γ. One soft mode can dominate that part in a cell.", "known_error": "These weren't themselves checked against measurements. In 356 oxide cells both constants were a median 2% above those of a method in VASP, whose static constant erred by about 25% against measured oxides. That one was 1.6 to 1.8 times too high for five of nine films with much La or Zr, and only 0.4 to 0.6 of the four highest measured constants, those of Nb₂O₅, SrTa₂O₆, LaLuO₃ and a bismuth borate.", "electronic_dielectric_constant": 2.1, "static_dielectric_constant": 4.26, "mean_born_charges_e": {"B": 2.03, "Na": 1.08, "O": -1.5, "Si": 3.1}}, "notes_on_the_results": {"caution": ["In this cell, as last relaxed in r²SCAN+rVV10 by our DFT code, boron has only two neighbours within 2 Å at 5 of 19 sites. The learned potential's fast quench often leaves such atoms, which a real glass needn't have. In r²SCAN+rVV10, cells with them typically have a harmonic mode at 1,800 to 2,100 cm⁻¹, which cells without them lack."]}, "run_times": ["r²SCAN+rVV10 relaxation, perturbation theory with a field and Allen–Feldman sums in our DFT code (103 atoms): 570 s on 16 vCPUs (AMD EPYC)."]}